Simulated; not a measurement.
{"formula": "LaZr2F11", "space_group": "Ibam", "property": "lattice thermal conductivity", "of": {"temperature_K": 300}, "method": {"name": "the phonons' Boltzmann equation with three-phonon, four-phonon and isotope scattering, and wave-like tunnelling between branches, on forces from r²SCAN", "program": "The DFT code, phono3py 4.13 and FourPhonon 1.3, with our own scripts for the force constants", "known_error": "In our test of r²SCAN near 300 K on 7 crystals with such strongly damped phonons, it was typically a factor of 1.4 from the measured value, and mostly too low."}, "notes": ["The crystal is taken as perfectly ordered, and any mixing of its elements on one kind of site, as in a solid solution, would usually lower the conductivity, and greatly if their masses differ widely.", "The conductivity is a mean over directions, for the perfect lattice as it is at 0 K, whether or not that survives to this temperature.", "The force constants were fitted to the forces in 50 randomly displaced supercells, with Born charges found by perturbation theory with r²SCAN.", "The strongest bonds set the cubic forces' share, which says little of a loosely held atom.", "The carriers' medians are weighted by the heat that each mode carries, and that of the free path needn't be the product of the other two. These medians follow whichever modes still carry the heat, so more scattering can raise them.", "Branches are counted from the lowest at each wavevector.", "The phonons' mesh has 250 wavevectors, and a listed mode's share of the heat is that of all its equivalent wavevectors together. The modes nearest Γ also stand for the longer waves that the mesh misses, so their shares, and those of the lowest frequencies, depend on the mesh. The four-phonon rates are sampled at random, so the lifetime and share of a mode that is scattered mostly that way can be far off.", "Tunnelling between branches is in the conductivity, and is left out of the shares of the heat and of the medians.", "The grains' walls are taken to scatter every phonon. The values by axis within one grain have the bulk crystal's tunnelling.", "An element's sites are numbered in the order in which the structure lists them.", "Wavevectors q are in the reciprocal axes of the conventional cell.", "The remaining notes are on the crystal's structure and ground state.", "The gap of a halide in r²SCAN is typically 25 to 35% too narrow, by our tests."], "caution": "Some of these results are doubtful; see the notes after them.", "structure": {"cell": {"a": 7.811, "b": 10.144, "c": 11.139}, "sites": [["La", "4a", 0, 0, 0.25], ["Zr", "8j", 0.1317, 0.3195, 0], ["F", "4d", 0.5, 0, 0], ["F", "8j", 0.1306, 0.7197, 0], ["F", "16k", 0.1027, 0.1869, 0.1353], ["F", "16k", 0.2371, 0.0772, 0.3725]], "relaxed_in": "r²SCAN", "starting_structure": "a calculated one from the Materials Project"}, "values": {"conductivity_W_per_m_K": 1.0, "conductivity_by_axis_W_per_m_K": {"a": 1.3, "b": 1.1, "c": 0.7}, "isotopically_pure_conductivity_W_per_m_K": 1.0, "conductivity_in_100_nm_grains_W_per_m_K": 1.0, "conductivity_by_axis_within_one_100_nm_grain_W_per_m_K": {"a": 1.2, "b": 1.1, "c": 0.65}, "frequency_below_which_heat_is_carried_in_100_nm_grains_cm-1": {"50%": 85, "90%": 292}, "percent_of_heat_by_the_lowest_three_branches_in_100_nm_grains": 31, "lattice_thermal_diffusivity_mm2_per_s": 0.46, "isochoric_heat_capacity_MJ_per_m3_K": 2.24, "heat_carriers": {"median_free_path_nm": 1.1, "median_speed_km_per_s": 1.8, "median_lifetime_ps": 0.7, "percent_of_heat_capacity_that_carries_half_the_heat": 3.8}, "frequency_below_which_heat_is_carried_cm-1": {"50%": 75, "90%": 285}, "percent_of_heat_by_frequency_cm-1": {"0 to 50": 32, "50 to 100": 25, "100 to 150": 15, "150 to 200": 8, "200 to 250": 6, "250 to 300": 7, "300 to 350": 3, "350 to 400": 1, "over 400": 4}, "percent_of_heat_by_branch": {"1": 10, "2": 12, "3": 12, "4": 6, "5": 7, "6": 3, "7 to 84": 50}, "modes_that_carry_the_most_heat": [{"branch": 2, "at": "q = (0, 0, 1/5)", "equivalent_wavevectors": 2, "frequency_cm-1": 21, "speed_km_per_s": 3.4, "lifetime_ps": 20, "percent_of_heat": 5.1}, {"branch": 5, "at": "q = (1/5, 0, 0)", "equivalent_wavevectors": 2, "frequency_cm-1": 55, "speed_km_per_s": 5.6, "lifetime_ps": 2.8, "percent_of_heat": 3.2}, {"branch": 1, "at": "q = (0, 1/5, 1/5)", "equivalent_wavevectors": 4, "frequency_cm-1": 22, "speed_km_per_s": 2.5, "lifetime_ps": 11, "percent_of_heat": 3.1}, {"branch": 3, "at": "q = (1/5, 0, 0)", "equivalent_wavevectors": 2, "frequency_cm-1": 32, "speed_km_per_s": 3.7, "lifetime_ps": 5.1, "percent_of_heat": 2.5}, {"branch": 3, "at": "q = (1/5, 1/5, 0)", "equivalent_wavevectors": 4, "frequency_cm-1": 37, "speed_km_per_s": 3.1, "lifetime_ps": 3.7, "percent_of_heat": 1.9}, {"branch": 3, "at": "q = (0, 0, 1/5)", "equivalent_wavevectors": 2, "frequency_cm-1": 29, "speed_km_per_s": 4.7, "lifetime_ps": 3.4, "percent_of_heat": 1.6}, {"branch": 2, "at": "q = (0, 1/5, 1/5)", "equivalent_wavevectors": 4, "frequency_cm-1": 32, "speed_km_per_s": 3.3, "lifetime_ps": 3.2, "percent_of_heat": 1.6}, {"branch": 1, "at": "q = (0, 1/5, 0)", "equivalent_wavevectors": 2, "frequency_cm-1": 21, "speed_km_per_s": 3.0, "lifetime_ps": 6.2, "percent_of_heat": 1.4}], "heat_capacity_weighted_anharmonic_linewidth_percent_of_frequency": 7.2, "cubic_forces_at_classical_thermal_displacements_percent_of_harmonic": 17, "four_phonon_percent_of_heat_carrying_phonons_scattering": 29, "tunnelling_percent_of_conductivity": 53}, "ground_state": {"method": "r²SCAN", "program": "dft", "energy_above_hull_meV_per_atom": 11, "magnetic_order": "none"}, "notes_on_the_results": {"notes": ["The conductivity would be 33% higher without four-phonon scattering, and unchanged in the relaxation-time approximation.", "Our own correction for the longest sound waves, which phono3py's mesh samples poorly, gives 5% of the conductivity.", "Tunnelling isn't calculated again for the mean values without four-phonon scattering, with one isotope of each element and in grains, but is held at 0.55 W/(m K).", "By the fitted force constants, the lowest optical mode at Γ is 32 cm⁻¹, with 95% of its kinetic energy on F (63% on F3 and 18% on F4); and the lowest mode of the waves that double the cell, at q = (1/2, 0, 1/2), is 38 cm⁻¹, with 84% of its kinetic energy on F (47% on F3 and 30% on F4). Under 40 cm⁻¹ the fit can be off by tens of cm⁻¹, and can hide a weak instability.", "At 300 K its phonons are strongly damped. Heat then also shifts their frequencies, which is left out, and can change the value by a third or more.", "A separate calculation of its harmonic spectrum, by frozen waves, found no imaginary mode at its own wavevectors."]}, "run_times": {"this_property": ["Drawing of randomly displaced supercells: 2 s on 4 vCPUs (AMD EPYC).", "r²SCAN single point, 54 runs: from 11 s (84 atoms, 4 k-points) to 45 s (112 atoms, 2×2×2 k-mesh) on 16 vCPUs (AMD EPYC), summing to 17 min.", "r²SCAN DFPT permittivity and Born charges with their ground state (28 atoms, 3×3×3 k-mesh, further k-points of its own for the field's response): 23 s on 16 vCPUs (AMD EPYC).", "phono3py and FourPhonon, phonon Boltzmann transport with three-phonon scattering and randomly sampled four-phonon processes, after a fit of force constants to given forces (28 atoms, 250 three-phonon q-points): 6.2 min on 16 vCPUs (AMD EPYC).", "Together these used 6.1 vCPU-hours."]}}